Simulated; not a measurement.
{"formula": "MgF2", "space_group": "P4_2/mnm", "property": "Seebeck coefficient against doping and temperature", "of": {"carriers": "electrons"}, "method": {"name": "Boltzmann equation at a constant relaxation time, on HSE06's bands with spin–orbit coupling, as our own script fitted them to its levels and r²SCAN's", "program": "The DFT code and BoltzTraP2 26.3.1"}, "notes": ["BoltzTraP2 interpolated the bands from 104 k-points that symmetry leaves distinct, and misses further points near the edges by about 1 meV.", "Each mass is that of one parabolic band with as many electrons and the same conductivity or Seebeck coefficient.", "The values without an axis are for grains of all orientations side by side.", "While one sign of carrier conducts, the coefficient depends on how the relaxation time changes with energy, and not on its length. The second set of values has scattering in proportion to the density of states, which in doped crystals missed measurements by more, nearly always falling short, and sometimes had the wrong sign.", "The highest power factor is sought among the dopings of 10¹⁷ to 10²¹ per cm³ that give the coefficient the carriers' own sign, and leave the Fermi level within 0.5 eV of the gap.", "Doping only moves the Fermi level in the static crystal's bands, which is crude at 10²¹ per cm³. Phonon drag and polarons are left out, and whether the crystal can be so doped or so heated isn't calculated.", "The remaining notes are on the crystal's structure and ground state.", "The gap of a halide in r²SCAN is typically 25 to 35% too narrow, by our tests."], "caution": "Some of these results are doubtful; see the notes after them.", "values": {"net_doping_per_cm3": [1e+18, 1e+19, 1e+20, 1e+21], "seebeck_coefficient_microvolt_per_K": {"300 K": [-412, -221, -72, null], "600 K": [-502, -306, -130, null], "900 K": [-555, -358, -173, null]}, "seebeck_coefficient_with_scattering_by_density_of_states_microvolt_per_K": {"300 K": [-364, -178, -49, null], "600 K": [-455, -261, -96, null], "900 K": [-508, -312, -133, null]}, "seebeck_coefficient_by_axis_microvolt_per_K": {"a": {"300 K": [-412, -221, -72, null], "600 K": [-502, -306, -130, null], "900 K": [-555, -358, -173, null]}, "c": {"300 K": [-412, -221, -72, null], "600 K": [-502, -306, -130, null], "900 K": [-555, -358, -173, null]}}, "conductivity_over_relaxation_time_1e18_per_ohm_m_s": {"300 K": [0.052, 0.52, 5.1, null], "600 K": [0.052, 0.52, 5.1, null], "900 K": [0.051, 0.51, 5.0, null]}, "conductivity_over_relaxation_time_by_axis_1e18_per_ohm_m_s": {"a": {"300 K": [0.052, 0.51, 5.0, null], "600 K": [0.051, 0.51, 5.0, null], "900 K": [0.05, 0.5, 4.9, null]}, "c": {"300 K": [0.054, 0.54, 5.3, null], "600 K": [0.053, 0.53, 5.3, null], "900 K": [0.053, 0.53, 5.2, null]}}, "fermi_level_above_the_conduction_band_bottom_eV": {"300 K": [-0.06, 0.01, 0.14, null], "600 K": [-0.17, -0.05, 0.13, null], "900 K": [-0.31, -0.12, 0.1, null]}, "conductivity_mass_in_electron_masses": {"300 K": [0.54, 0.54, 0.55, null], "600 K": [0.55, 0.55, 0.55, null], "900 K": [0.55, 0.55, 0.56, null]}, "seebeck_mass_in_electron_masses": {"300 K": [0.53, 0.53, 0.54, null], "600 K": [0.54, 0.54, 0.54, null], "900 K": [0.54, 0.54, 0.54, null]}, "highest_power_factor_over_relaxation_time_1e10_W_per_m_K2_s": {"300 K": 3.1, "600 K": 8.6, "900 K": 16}, "doping_at_that_power_factor_per_cm3": {"300 K": 4e+19, "600 K": 1e+20, "900 K": 2e+20}, "seebeck_coefficient_at_that_power_factor_microvolt_per_K": {"300 K": -129, "600 K": -132, "900 K": -133}, "gap_of_these_bands_eV": 9.47}, "structure": {"cell": {"a": 4.622, "c": 3.046}, "sites": [["Mg", "2a", 0, 0, 0], ["F", "4f", 0.303, 0.303, 0]], "relaxed_in": "r²SCAN", "starting_structure": "a calculated one from the Materials Project"}, "ground_state": {"method": "r²SCAN", "program": "dft", "energy_above_hull_meV_per_atom": 0, "magnetic_order": "none"}, "notes_on_the_results": {"notes": ["The bands are r²SCAN's, corrected by a fit to HSE06's own levels at 68 k-points. Near the edges the fit misses a point that is left out of it by about 1 meV, on average.", "The bands have a gap of 9.47 eV, against a gap of 8.07 eV in r²SCAN with spin–orbit coupling.", "Within 0.3 eV of their bottom, the conduction bands have minima at Γ (one valley).", "A null Seebeck coefficient at one doping is where the Fermi level would lie over 0.5 eV beyond the gap, which wasn't calculated.", "The remaining notes are on the crystal's structure and ground state.", "The crystal's relaxation began in space group Pnnm with 6 atoms in the primitive cell, and ended within 0.03 Å of the higher symmetry of space group P4_2/mnm."], "on_the_method": {"known_error": "In our only tests with gaps over 1 eV in r²SCAN, on three oxides and TiCoSb, whose gaps reach 2.2 eV, it fell short of all 14 measured coefficients, typically by a third."}}, "run_times": {"this_property": ["r²SCAN+SOC single point with band energies, 4 runs (6 atoms, 128 k-points): from 7 s (bands at 17 k-points) to 11 s (bands at 70 k-points) on 4 vCPUs (AMD EPYC), summing to 34 s.", "Gaussian-process model of a hybrid's correction to the bands, 3 runs: 1 to 2 s each on 4 vCPUs (AMD EPYC), summing to 5 s.", "HSE06+SOC single point with band energies, 2 runs (6 atoms, 108 k-points, light settings): 20 s (bands at 20 k-points) and 30 s (bands at 28 k-points) on 16 vCPUs (AMD EPYC).", "BoltzTraP2, band interpolation and Boltzmann transport (6 atoms, 7 bands, 104 irreducible k-points): 7 s on 4 vCPUs (AMD EPYC).", "BoltzTraP2, band interpolation and search for valleys (6 atoms, 7 bands, 104 irreducible k-points): 3 s on 4 vCPUs (AMD EPYC).", "Together these used 17 vCPU-minutes."]}}